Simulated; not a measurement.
{"formula": "CdZnO2", "space_group": "R3m", "property": "band gap", "method": {"name": "HSE06, without phonons or spin–orbit coupling, but for the values that name the coupling", "program": "dft", "known_error": "In our tests on 31 oxides and halides of Zn, Cd, Ga, In, Ge, Sn or Sb, HSE06's gap was nearly always narrower than the measured one, by 0.55 eV on average."}, "caution": "The crystal's structure or ground state is in some doubt; see the notes after the results.", "structure": {"cell": {"a": 3.363, "c": 17.013}, "sites": [["Cd", "3a", 0, 0, 0], ["Zn", "3a", 0, 0, 0.4973], ["O", "3a", 0, 0, 0.1288], ["O", "3a", 0, 0, 0.611]], "relaxed_in": "r²SCAN", "starting_structure": "a calculated one from the Alexandria database"}, "values": {"band_gap_eV": 1.41, "gap_type": "direct", "valence_top_at": "Γ", "conduction_bottom_at": "Γ", "least_direct_gap_eV": 1.41, "band_gap_with_spin_orbit_eV": 1.4}, "ground_state": {"method": "r²SCAN", "program": "dft", "energy_above_hull_meV_per_atom": 100, "band_gap_eV": 0.37, "magnetic_order": "none"}, "notes_on_the_results": {"notes": ["The gap with spin–orbit coupling is HSE06's, less the 0.01 eV that the coupling takes from the gap in r²SCAN on this structure.", "The remaining notes are on the crystal's structure and ground state.", "Another structure of this formula, one from Alexandria in space group Pna2_1, lies 59 meV per atom below the crystal."]}, "run_times": {"this_property": ["HSE06 single point (4 atoms, 256 k-points): 8 s on 16 vCPUs (AMD EPYC).", "r²SCAN+SOC single point with band energies (4 atoms, 256 k-points, with a search for the band edges over many further k-points): 16 s on 4 vCPUs (AMD EPYC).", "Together these used 3.2 vCPU-minutes.", "Of these, the runs added for a study of the band edges with spin–orbit coupling (methods run: r²SCAN+SOC) used 64 vCPU-seconds.", "A calculation may also rest on runs that weren't added for it."]}}